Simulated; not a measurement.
{"formula": "HfRu4Al3", "space_group": "Pmmm", "property": "plasma frequency and Fermi velocity", "method": {"name": "r²SCAN", "program": "The DFT code and BoltzTraP2 26.3.1", "known_error": "In our tests on 28 metals, its plasma frequencies missed the measured ones by 13% in the median and were mostly too high, most of all in the magnets Fe and FeSn, at 1.7 and 2.6 times the measured."}, "notes": ["BoltzTraP2 interpolated the bands from 770 irreducible k-points. The sums over the Fermi surface are at 300 K, without spin–orbit coupling. The plasma frequency is Drude's, unscreened. All electrons are taken to have one mean free path λ, which isn't calculated. Correlations that make electrons heavier are left out."], "structure": {"cell": {"a": 3.094, "b": 4.296, "c": 8.553}, "sites": [["Hf", "1a", 0, 0, 0], ["Ru", "1f", 0.5, 0.5, 0], ["Ru", "1h", 0.5, 0.5, 0.5], ["Ru", "2s", 0.5, 0, 0.2601], ["Al", "1c", 0, 0, 0.5], ["Al", "2r", 0, 0.5, 0.256]], "relaxed_in": "r²SCAN", "starting_structure": "a calculated one from the Alexandria database"}, "values": {"plasma_frequency_eV": 5.15, "rms_fermi_velocity_1e5_m_per_s": 4.4, "resistivity_times_mean_free_path_1e-16_ohm_m2": 9.66, "lowest_plasma_frequency_eV": 4.12, "highest_plasma_frequency_eV": 6.42, "resistivity_times_mean_free_path_along_best_axis_1e-16_ohm_m2": 6.5, "resistivity_times_mean_free_path_along_worst_axis_1e-16_ohm_m2": 13.8}, "ground_state": {"method": "r²SCAN", "program": "dft", "energy_above_hull_meV_per_atom": 18, "magnetic_order": "none"}, "notes_on_the_results": {"notes": ["The plasma frequency is 6.42 eV along a, 4.61 along b and 4.12 along c, with a root mean square of 5.15. On their own k-mesh, these sums have 0.74 states per eV and atom at the Fermi level.", "The resistivity times λ is 6.50 × 10⁻¹⁶ Ω m² along a, 11.9 along b and 13.8 along c, with a harmonic mean of 9.66."]}, "run_times": {"this_property": ["r²SCAN single point with band energies (8 atoms, 420 k-points, bands at 120 k-points): 16 s on 4 vCPUs (AMD EPYC).", "r²SCAN single point with band energies, 4 runs (8 atoms, 420 k-points): from 8 s (bands at 315 k-points) to 13 s (bands at 770 k-points) on 16 vCPUs (AMD EPYC), summing to 41 s.", "BoltzTraP2, band interpolation and Boltzmann transport, 3 runs (8 atoms, 6 bands): from 6 s (120 irreducible k-points) to 9 s (770 irreducible k-points) on 4 vCPUs (Intel Xeon), summing to 21 s.", "Together these used 13 vCPU-minutes."]}}